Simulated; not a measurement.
{"series": "Binding of NH₃, to give Pd(II) with n × ammonia, at a net charge of +2", "what_changes": "the number of ligands, n", "about": "These values are gathered from the members' own records, and the series may have further members that aren't given here. A pair of members is compared in the methods that have both. The methods disagree on it if two put it in opposite orders, each by more than any stated margin, and it's otherwise too close to tell if one is within that margin. Signs are counted likewise. A percentage is null where the mean size is within the margin. Agreement between methods doesn't show that they're right.", "quantities": [{"quantity": "log₁₀ K of binding, with 12 outer waters", "methods_and_checks": ["Single points in def2-TZVPD and SMD water, with any CCSD(T) in a local approximation (DLPNO) and near its basis limit, on B3LYP-D4's structures and vibrations of the lowest forms that a learned potential proposed, at 25 °C. Any CCSD(T) has ωB97M-V's outer waters. All methods share their arrangements, which scatter by about 6 kJ/mol a solute, so small differences between members may be chance. Against 553 binding constants that were measured, or follow from measured constants, ωB97M-V's values with 12 outer waters were 2.5 powers of ten off on average (50% of their mean size), with a mean error of +1.8. The other methods' average misses were: PBE0-D3(BJ) 3.3, r²SCAN-D4 2.9, CCSD(T) 2.5 (on 131). Between like-charged cases that differ only in the ion or the ligand, the 2741 changes were off by 67% of their measured mean size, and 92% of the 1754 of a power of ten or more had the right sign. Within one oxidation state, the 2708 changes were off by 67% of their measured mean size, and 92% of the 1736 of a power of ten or more had the right sign. The check of ωB97M-V, whose marks were 2 powers of ten, 50% and 85%, was missed."], "members": [{"member": "n = 1", "note": "[Pd(H₂O)₄]²⁺ + NH₃ ⇌ [Pd(NH₃)(H₂O)₃]²⁺ + H₂O. Its record lists a doubt.", "ωB97M-V": 10.3, "PBE0-D3(BJ)": 11.0, "r²SCAN-D4": 10.2, "CCSD(T)": 11.1}, {"member": "n = 2", "note": "[Pd(NH₃)(H₂O)₃]²⁺ + NH₃ ⇌ [Pd(NH₃)₂(H₂O)₂]²⁺ + H₂O.", "ωB97M-V": 10.1, "PBE0-D3(BJ)": 9.6, "r²SCAN-D4": 9.0, "CCSD(T)": 11.0}, {"member": "n = 3", "note": "[Pd(NH₃)₂(H₂O)₂]²⁺ + NH₃ ⇌ [Pd(NH₃)₃(H₂O)]²⁺ + H₂O.", "ωB97M-V": 10.1, "PBE0-D3(BJ)": 10.9, "r²SCAN-D4": 10.2, "CCSD(T)": 10.6}, {"member": "n = 4", "note": "[Pd(NH₃)₃(H₂O)]²⁺ + NH₃ ⇌ [Pd(NH₃)₄]²⁺ + H₂O. Its record lists a doubt.", "ωB97M-V": 6.9, "PBE0-D3(BJ)": 6.2, "r²SCAN-D4": 5.4, "CCSD(T)": 7.7}], "agreement": {"margin": 0.5, "all methods": {"on_each_member's_sign": {"agree": 4, "disagree": 0}, "on_each_pair's_order": {"agree": 3, "disagree": 0, "too_close_to_tell": 3}}, "PBE0-D3(BJ) against ωB97M-V": {"on_each_member's_sign": {"agree": 4, "disagree": 0}, "on_each_pair's_order": {"agree": 3, "disagree": 0, "too_close_to_tell": 3}, "mean_difference": 0.075, "mean_absolute_difference_as_percent_of_the_mean_size": 7.2, "mean_absolute_difference_in_changes_between_members_as_percent_of_their_mean_size": 55.9}, "r²SCAN-D4 against ωB97M-V": {"on_each_member's_sign": {"agree": 4, "disagree": 0}, "on_each_pair's_order": {"agree": 3, "disagree": 0, "too_close_to_tell": 3}, "mean_difference": -0.65, "mean_absolute_difference_as_percent_of_the_mean_size": 7.5, "mean_absolute_difference_in_changes_between_members_as_percent_of_their_mean_size": 56.9}, "CCSD(T) against ωB97M-V": {"on_each_member's_sign": {"agree": 4, "disagree": 0}, "on_each_pair's_order": {"agree": 3, "disagree": 0, "too_close_to_tell": 3}, "mean_difference": 0.75, "mean_absolute_difference_as_percent_of_the_mean_size": 8.0, "mean_absolute_difference_in_changes_between_members_as_percent_of_their_mean_size": 11.8}}}, {"quantity": "log₁₀ K of binding, with no outer waters", "methods_and_checks": ["Single points in def2-TZVPD and SMD water, with any CCSD(T) in a local approximation (DLPNO) and near its basis limit, on B3LYP-D4's structures and vibrations of the lowest forms that a learned potential proposed, at 25 °C. Each species' form was chosen by ωB97M-V, allowing for outer waters, and so needn't be its lowest without them, or in another method. Against 553 binding constants that were measured, or follow from measured constants, ωB97M-V's values with no outer waters were 9.3 powers of ten off on average (185% of their mean size), with a mean error of +9.3. The other methods' average misses were: PBE0-D3(BJ) 10.0, r²SCAN-D4 10.1, LC-ωPBE-D3(BJ) 10.4, CCSD(T) 9.1 (on 188). Between like-charged cases that differ only in the ion or the ligand, the 2741 changes were off by 121% of their measured mean size, and 93% of the 1754 of a power of ten or more had the right sign. Within one oxidation state, the 2708 changes were off by 120% of their measured mean size, and 93% of the 1736 of a power of ten or more had the right sign. The check of ωB97M-V, whose marks were 2 powers of ten, 50% and 85%, was missed."], "members": [{"member": "n = 1", "note": "[Pd(H₂O)₄]²⁺ + NH₃ ⇌ [Pd(NH₃)(H₂O)₃]²⁺ + H₂O. Its record lists a doubt.", "ωB97M-V": 14.9, "PBE0-D3(BJ)": 16.2, "r²SCAN-D4": 15.7, "LC-ωPBE-D3(BJ)": 15.9, "CCSD(T)": 15.7}, {"member": "n = 2", "note": "[Pd(NH₃)(H₂O)₃]²⁺ + NH₃ ⇌ [Pd(NH₃)₂(H₂O)₂]²⁺ + H₂O.", "ωB97M-V": 13.2, "PBE0-D3(BJ)": 14.4, "r²SCAN-D4": 13.9, "LC-ωPBE-D3(BJ)": 14.2, "CCSD(T)": 14.1}, {"member": "n = 3", "note": "[Pd(NH₃)₂(H₂O)₂]²⁺ + NH₃ ⇌ [Pd(NH₃)₃(H₂O)]²⁺ + H₂O.", "ωB97M-V": 11.4, "PBE0-D3(BJ)": 12.5, "r²SCAN-D4": 12.0, "LC-ωPBE-D3(BJ)": 12.4, "CCSD(T)": 11.8}, {"member": "n = 4", "note": "[Pd(NH₃)₃(H₂O)]²⁺ + NH₃ ⇌ [Pd(NH₃)₄]²⁺ + H₂O. Its record lists a doubt.", "ωB97M-V": 9.3, "PBE0-D3(BJ)": 10.3, "r²SCAN-D4": 9.8, "LC-ωPBE-D3(BJ)": 10.3, "CCSD(T)": 10.1}], "agreement": {"margin": 0.5, "all methods": {"on_each_member's_sign": {"agree": 4, "disagree": 0}, "on_each_pair's_order": {"agree": 6, "disagree": 0}}, "PBE0-D3(BJ) against ωB97M-V": {"on_each_member's_sign": {"agree": 4, "disagree": 0}, "on_each_pair's_order": {"agree": 6, "disagree": 0}, "mean_difference": 1.15, "mean_absolute_difference_as_percent_of_the_mean_size": 9.4, "mean_absolute_difference_in_changes_between_members_as_percent_of_their_mean_size": 5.4}, "r²SCAN-D4 against ωB97M-V": {"on_each_member's_sign": {"agree": 4, "disagree": 0}, "on_each_pair's_order": {"agree": 6, "disagree": 0}, "mean_difference": 0.65, "mean_absolute_difference_as_percent_of_the_mean_size": 5.3, "mean_absolute_difference_in_changes_between_members_as_percent_of_their_mean_size": 5.4}, "LC-ωPBE-D3(BJ) against ωB97M-V": {"on_each_member's_sign": {"agree": 4, "disagree": 0}, "on_each_pair's_order": {"agree": 6, "disagree": 0}, "mean_difference": 1.0, "mean_absolute_difference_as_percent_of_the_mean_size": 8.2, "mean_absolute_difference_in_changes_between_members_as_percent_of_their_mean_size": 0.0}, "CCSD(T) against ωB97M-V": {"on_each_member's_sign": {"agree": 4, "disagree": 0}, "on_each_pair's_order": {"agree": 6, "disagree": 0}, "mean_difference": 0.725, "mean_absolute_difference_as_percent_of_the_mean_size": 5.9, "mean_absolute_difference_in_changes_between_members_as_percent_of_their_mean_size": 8.1}}}, {"quantity": "the product's shortest bond from the centre to that ligand, in Å", "methods_and_checks": ["B3LYP-D4 in C-PCM water, with no outer waters. Each species' form was chosen by ωB97M-V, allowing for outer waters, and so needn't be its lowest without them, or in another method."], "members": [{"member": "n = 1", "note": "In [Pd(NH₃)(H₂O)₃]²⁺.", "B3LYP-D4": 2.011}, {"member": "n = 2", "note": "In [Pd(NH₃)₂(H₂O)₂]²⁺.", "B3LYP-D4": 2.019}, {"member": "n = 3", "note": "In [Pd(NH₃)₃(H₂O)]²⁺.", "B3LYP-D4": 2.03}, {"member": "n = 4", "note": "In [Pd(NH₃)₄]²⁺.", "B3LYP-D4": 2.064}]}]}